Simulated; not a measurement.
{"formula": "CaFeCl6", "space_group": "C2", "property": "Bader charges", "method": {"name": "r²SCAN+U+rVV10 (U = 2.5 eV on Fe), with Bader's analysis of the density", "program": "our DFT code", "known_error": "In our tests on over 100 crystals, our DFT code's and VASP's mean charges of an element differed by 0.01 e in the median, and by about 0.3 e at most, in perchlorates, where our DFT code's match a calculation with all the electrons."}, "notes": ["Sites are numbered by element in the order of the structure's list, and are given only where an element's atoms differ by 0.05 e or more.", "A Bader charge is not an oxidation state: in a salt it's usually smaller, and in an alloy it also counts how the atoms share the space.", "Our own script averages the atoms' charges, and gives any maximum of the density on a bond between two like atoms of a non-metal or metalloid to those atoms.", "The remaining notes are on the crystal's structure and ground state.", "In our tests on five chlorides and bromides, the gap in r²SCAN with a U was up to 1.5 eV too narrow.", "r²SCAN+U+rVV10 can choose the wrong magnetic order, or give one to a crystal that really has none."], "caution": "The crystal's structure or ground state is in some doubt; see the notes after the results.", "structure": {"cell": {"a": 6.8, "b": 11.147, "c": 10.727, "beta": 96.67}, "sites": [["Ca", "2a", 0, 0, 0], ["Ca", "2b", 0, 0.3577, 0.5], ["Fe", "2a", 0, 0.3639, 0], ["Fe", "2b", 0, 0.9952, 0.5], ["Cl", "4c", 0.1181, 0.1661, 0.3585], ["Cl", "4c", 0.1241, 0.1924, 0.8613], ["Cl", "4c", 0.128, 0.856, 0.3728], ["Cl", "4c", 0.1288, 0.5027, 0.8726], ["Cl", "4c", 0.1947, 0.5298, 0.3857], ["Cl", "4c", 0.1953, 0.8276, 0.8854]], "relaxed_in": "r²SCAN+U+rVV10 (U = 2.5 eV on Fe)", "starting_structure": "a calculated one, made by putting other elements into a structure from the Materials Project or the Crystallography Open Database and relaxing it with the learned potential PET-OMat"}, "values": {"mean_charges_e": {"Ca": 1.61, "Fe": 1.66, "Cl": -0.55}, "charges_of_unlike_sites_e": {"Cl1": -0.41, "Cl2": -0.39, "Cl3": -0.62, "Cl4": -0.63, "Cl5": -0.61, "Cl6": -0.6}, "mean_basin_volumes_Å3": {"Ca": 13.4, "Fe": 9.3, "Cl": 29.8}}, "ground_state": {"method": "r²SCAN+U+rVV10", "program": "our DFT code", "energy_above_hull_meV_per_atom": 123, "magnetic_order": "ferrimagnetic"}, "notes_on_the_results": {"notes": ["The remaining notes are on the crystal's structure and ground state.", "The crystal's structure is within 0.1 Å of space group C2/c.", "The crystal's relaxation began in space group P-31c with 16 atoms in the primitive cell, and didn't keep that symmetry.", "Against the structure on which the magnetic orders were first compared, the lowest one's relaxation strains the crystal by up to 29.8% and shifts atoms by up to 1.33 Å."]}, "run_times": {"this_property": ["Our DFT code, r²SCAN+U+rVV10 single point with Bader charges (32 atoms, 192 k-points, spin-polarised): 9.6 min on 16 vCPUs (Intel Xeon)."]}}